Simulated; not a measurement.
{"formula": "ZrCo2", "space_group": "Fd-3m", "property": "plasma frequency and Fermi velocity", "method": {"name": "r²SCAN", "program": "The DFT code and BoltzTraP2 26.3.1", "known_error": "In our tests on 28 metals, its plasma frequencies missed the measured ones by 13% in the median and were mostly too high, most of all in the magnets Fe and FeSn, at 1.7 and 2.6 times the measured."}, "notes": ["BoltzTraP2 interpolated the bands from 104 irreducible k-points. The sums over the Fermi surface are at 300 K, without spin–orbit coupling. The plasma frequency is Drude's, unscreened. All electrons are taken to have one mean free path λ, which isn't calculated. Correlations that make electrons heavier are left out.", "These are the figures of the magnetic order that is given, and can change much with that order.", "The remaining notes are on the crystal's structure and ground state.", "r²SCAN puts the magnetic metals Cr, Fe and Co too low in energy beside many of their compounds, so one that has been made can seem unstable, most of all where that element is among its competing phases.", "r²SCAN can give a metal moments that are too large, or that the real one lacks, and can choose the wrong order."], "values": {"plasma_frequency_eV": 3.21, "rms_fermi_velocity_1e5_m_per_s": 2.99, "resistivity_times_mean_free_path_1e-16_ohm_m2": 15.6, "spin_polarisation_of_current_percent": 50}, "structure": {"origin_choice": 2, "cell": {"a": 6.946}, "sites": [["Zr", "8a", 0.125, 0.125, 0.125], ["Co", "16d", 0.5, 0.5, 0.5]], "relaxed_in": "r²SCAN", "starting_structure": "a measured one from the Crystallography Open Database"}, "ground_state": {"method": "r²SCAN", "program": "dft", "energy_above_hull_meV_per_atom": 34, "magnetic_order": "ferromagnetic"}, "notes_on_the_results": {"notes": ["The mean plasma frequency is 2.78 eV for the majority spin and 1.61 eV for the minority spin, which add in squares. In these sums the two spins have 0.41 and 0.20 states per eV and atom, with root-mean-square velocities of 3.16 and 2.62 × 10⁵ m/s. With one relaxation time, the current's spin polarisation is 50%, in favour of the majority spin."]}, "run_times": {"this_property": ["r²SCAN single point with band energies, 2 runs (6 atoms, 1,024 k-points, spin-polarised): 12 s (bands at 45 k-points) and 16 s (bands at 104 k-points) on 4 vCPUs (AMD EPYC).", "r²SCAN single point with band energies (6 atoms, 1,024 k-points, bands at 320 k-points, spin-polarised): 10 s on 16 vCPUs (AMD EPYC).", "BoltzTraP2, band interpolation and Boltzmann transport, 2 runs (6 atoms, 13 bands): 8 s (45 irreducible k-points) and 9 s (104 irreducible k-points) on 4 vCPUs (AMD EPYC).", "Together these used 5.7 vCPU-minutes."]}}